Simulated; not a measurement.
{"formula": "Cu2MgGeTe4", "space_group": "I-42m", "property": "refractive index and optical absorption", "method": {"name": "r²SCAN+rVV10 by independent particles, moved to HSE06's gap, without excitons, local fields, phonons or spin–orbit coupling", "program": "dft", "known_error": "In our tests on 54 crystals with direct gaps over 1.2 eV, it missed the refractive index measured below the gap by 3% on average, while Abbe numbers were about a quarter too high, and absorption near the edge was often only half the measured."}, "notes": ["The onsets share the error of HSE06's gap. In our tests on 80 compounds of Cu or Ag, HSE06 missed the measured gap by 0.35 eV on average, and was usually too narrow.", "The remaining notes are on the crystal's structure and ground state.", "The ground state's two gaps alone don't show whether spin–orbit coupling has inverted the bands.", "r²SCAN+rVV10 puts Cu's and Ag's filled d levels too high, so such a compound's gap is typically 0.6 to 1.1 eV too narrow, and can close.", "With spin–orbit coupling a gap in r²SCAN+rVV10 is usually too narrow, unless the bands are inverted, so it needn't be nearer the real one than the gap without."], "caution": "Some of these results are doubtful; see the notes after them.", "structure": {"cell": {"a": 6.139, "c": 11.889}, "sites": [["Cu", "4d", 0, 0.5, 0.25], ["Mg", "2a", 0, 0, 0], ["Ge", "2b", 0, 0, 0.5], ["Te", "8i", 0.2381, 0.2381, 0.3637]], "relaxed_in": "r²SCAN+rVV10", "starting_structure": "a calculated one from the Alexandria database"}, "values": {"refractive_index_at_long_wavelengths": 3.28, "electronic_permittivity": 10.8, "refractive_index_at_589_nm": 2.87, "refractive_index_at_589_nm_by_polarisation": {"across c": 2.85, "along c": 2.9}, "birefringence_at_long_wavelengths": 0.219, "birefringence_at_589_nm": 0.049, "abbe_number": null, "onset_of_direct_absorption_at_1_per_μm_eV": 0.98, "onset_above_band_gap_eV": 0.1, "onset_of_direct_absorption_at_10_per_μm_eV": 1.53, "direct_absorption_at_589_nm_per_μm": 29, "efficiency_of_an_ideal_solar_cell_0.5_μm_thick_by_direct_absorption_percent": 26.5}, "ground_state": {"method": "r²SCAN+rVV10", "program": "dft", "energy_above_hull_meV_per_atom": 31, "magnetic_order": "none"}, "notes_on_the_results": {"notes": ["Every transition is moved up by 0.54 eV, which makes the least direct gap 0.95 eV, as in HSE06. The band gap in HSE06 is 0.88 eV, and without phonons nothing is absorbed between the two.", "The transition across r²SCAN+rVV10's least direct gap, at Γ, is allowed: its Kane energy 2|p|²/m is 4.90 eV, as a mean over polarisations (4.1 across c and 6.4 along c). That is summed over the 3 transitions within about 0.03 eV of the lowest.", "The polarisations' onsets lie close together: their spread, from where one reaches 1 per μm to where all do, is 0.03 eV.", "Up to 8 eV, the mean ε₂, smoothed, has 5 peaks, of which the lowest in energy and the most prominent are 9.4 at 1.9 eV, 8.9 at 3.6 eV, 11 at 4.8 eV and 10 at 6.4 eV.", "Light of 589 nm lies above the direct gap, so the index there is the real part of a complex one, which we haven't tested and which can change fast with the wavelength. The mean index doesn't rise from 656 nm to 486, where it is 3.49 and 2.98, so it has no Abbe number.", "Sunlight (AM1.5G) offers 52.1 mA/cm² above the band gap of 0.88 eV, of which a film 500 nm thick on a mirror, with no reflection at its front, absorbs 49.0 by direct transitions. With only the radiative loss of a perfect absorber with that gap, a film's efficiency would be 26.5%. That is as uncertain as the absorption near the edge.", "The shift exceeds the gap that it corrects, so the strength of the absorption near the edge is uncertain.", "Spin–orbit coupling, which is left out, narrows the least direct gap by 0.23 eV, and may move the onsets by as much."]}, "run_times": {"this_property": ["HSE06 single point with band energies (8 atoms, 75 k-points, bands at 2 k-points): 56 s on 16 vCPUs (AMD EPYC).", "HSE06 single point (8 atoms, 75 k-points): 40 s on 16 vCPUs (AMD EPYC).", "r²SCAN+rVV10 single point with independent-particle optics, 2 runs (8 atoms, 147 k-points): 41 s (1 k-point for the optics, 11 empty bands) and 2.9 min (41 empty bands) on 4 vCPUs (AMD EPYC).", "Together these used 40 vCPU-minutes."]}}